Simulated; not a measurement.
{"formula": "ZrRhGa2", "space_group": "Cmcm", "property": "Bader charges", "method": {"name": "r²SCAN, with Bader's analysis of the density", "program": "our DFT code", "known_error": "In our tests on over 100 crystals, our DFT code's and VASP's mean charges of an element differed by 0.01 e in the median, and by about 0.3 e at most, in perchlorates, where our DFT code's match a calculation with all the electrons."}, "notes": ["A Bader charge is not an oxidation state: in a salt it's usually smaller, and in an alloy it also counts how the atoms share the space.", "Our own script averages the atoms' charges, and gives any maximum of the density on a bond between two like atoms of a non-metal or metalloid to those atoms.", "Electrons between the atoms, as in an electride, count as an atom's unless the density has a maximum there."], "values": {"mean_charges_e": {"Zr": 1.6, "Rh": -1.31, "Ga": -0.15}, "mean_basin_volumes_Å3": {"Zr": 14.6, "Rh": 19.9, "Ga": 15.6}}, "structure": {"cell": {"a": 4.218, "b": 9.747, "c": 6.392}, "sites": [["Zr", "4c", 0, 0.0817, 0.25], ["Rh", "4c", 0, 0.7981, 0.25], ["Ga", "8f", 0, 0.3703, 0.0492]], "relaxed_in": "r²SCAN", "starting_structure": "a calculated one from the Alexandria database"}, "ground_state": {"method": "r²SCAN", "program": "our DFT code", "energy_above_hull_meV_per_atom": 15, "magnetic_order": "none"}, "notes_on_the_results": {"notes": ["The remaining notes are on the crystal's structure and ground state.", "The crystal lies 15 meV per atom above another structure of this formula, one built by analogy with a form of ZrCoGa₂, in space group I4mm."]}, "run_times": {"this_property": ["Our DFT code, r²SCAN single point with Bader charges (8 atoms, 750 k-points): 35 s on 4 vCPUs (AMD EPYC)."]}}